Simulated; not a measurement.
{"formula": "K3NaNp2Se6", "space_group": "C2/m", "property": "orbital make-up of the electronic states", "method": {"name": "r²SCAN+rVV10, with Löwdin's projections of the states", "program": "our DFT code", "known_error": "In our tests on 61 crystals, our DFT code and VASP agreed within 0.05 eV on a centre and 1 point on a share nine times in ten, but another choice of orbitals often changes a share by 10 to 60% of itself, and typically moves a centre by 0.1 eV, or by 0.3 for an early metal's d and 0.7 for a metal's p."}, "notes": ["Our DFT code projects the states on free atoms' orbitals, made orthogonal by Löwdin's method, and our own script averages over energy, so counts and shares are approximate.", "A shell's centre is the mean energy of the middle 80% of its filled states, over all its element's atoms, and its marks are the means around their 10% and 90% points. Its count includes its share of the bonds, so a formally empty shell has one too.", "Energies are from the valence-band top, and states are counted down to −12 eV, or −17 for K 3p, Np 6d and Se 4p. A shell may have gaps between its marks, so its centre is a mean and needn't be a level. Weight in a distant band can pull a mark far out, and the centre too.", "In reality the 5f states of Np are much changed by spin–orbit coupling and by correlation, which are left out, so their figures are only a rough guide.", "The shares of the highest filled and the lowest empty state are means over any states that are degenerate with them. Those within 0.3 eV can differ, since a flatter band nearby can outweigh that state.", "The rest of the states lies in shells that aren't named, such as most elements' outer s, or in no orbital, as between the atoms. Most metals' empty p shells aren't projected on, so their neighbours' counts and shares take in part of that weight.", "The d shell of Np is wide enough to take in part of the neighbours' states, so its weight in the filled states can be too high.", "These states are calculated without spin–orbit coupling, which would split Se 4p.", "The remaining notes are on the crystal's structure and ground state.", "A partly filled 5f shell has several states in r²SCAN, and a calculation can end in one that is up to 0.1 eV per atom above the lowest, with another gap and another ranking of the magnetic orders.", "The ground state's moments on neptunium are the spins alone, without the orbital moments that spin–orbit coupling brings. The real moments on neptunium, and their order, may be quite different, or they may vanish.", "r²SCAN puts the filled 5f levels of neptunium too high and the empty ones too low, so the real gap may be much wider than r²SCAN's.", "With spin–orbit coupling a gap in r²SCAN+rVV10 is usually too narrow, so it needn't be nearer the real one than the gap without.", "r²SCAN+rVV10 can choose the wrong magnetic order, or give one to a crystal that really has none."], "caution": "The crystal's structure or ground state is in some doubt; see the notes after the results.", "structure": {"cell": {"a": 7.355, "b": 12.734, "c": 7.889, "beta": 108.02}, "sites": [["K", "2a", 0, 0, 0], ["K", "4g", 0, 0.3424, 0], ["Na", "2d", 0, 0.5, 0.5], ["Np", "4h", 0, 0.1675, 0.5], ["Se", "4i", 0.2148, 0, 0.7053], ["Se", "8j", 0.2479, 0.3222, 0.7095]], "relaxed_in": "r²SCAN+rVV10", "starting_structure": "a calculated one from the Alexandria database"}, "values": {"filled_shells": {"K 3p": {"electrons_per_atom": 6.0, "centre_eV": -13.2, "lower_mark_eV": -13.3, "upper_mark_eV": -13.0}, "Np 6d": {"electrons_per_atom": 2.3, "centre_eV": null, "lower_mark_eV": null, "upper_mark_eV": -1.2}, "Np 5f": {"electrons_per_atom": 3.9, "centre_eV": -0.71, "lower_mark_eV": -1.5, "upper_mark_eV": -0.2}, "Se 4p": {"electrons_per_atom": 4.7, "centre_eV": -1.52, "lower_mark_eV": -2.6, "upper_mark_eV": -0.6}}, "shares_within_0.3_eV_of_the_valence_band_top_percent": {"Np 5f": 56, "Se 4p": 41, "Np 6d": 1, "the rest": 2}, "shares_within_0.3_eV_of_the_conduction_band_bottom_percent": {"Np 5f": 84, "Se 4p": 10, "Np 6d": 3, "the rest": 3}, "shares_of_the_highest_filled_state_percent": {"Np 5f": 52, "Se 4p": 46, "Np 6d": 1, "the rest": 1}, "shares_of_the_lowest_empty_state_percent": {"Np 5f": 89, "Se 4p": 5, "Np 6d": 4, "the rest": 2}}, "ground_state": {"method": "r²SCAN+rVV10", "program": "our DFT code", "energy_above_hull_meV_per_atom": 0, "magnetic_order": "antiferromagnetic"}, "notes_on_the_results": {"notes": ["Part of Np 6d lies far down, among the s bands, which pull its lower mark down to −11.6 eV, and can pull its centre too, which comes out at −3.27 eV, so neither is given as a value.", "The highest energy at which K 3p holds most of the states is −13.11 eV, and the next band begins 0.90 eV above that.", "The remaining notes are on the crystal's structure and ground state.", "The ground state's band edges weren't searched for again with spin–orbit coupling, so its gap with that may be too wide."]}, "run_times": {"this_property": ["Our DFT code, r²SCAN+rVV10 single point with density of states (24 atoms, 36 k-points, 280-point k-mesh for the density of states, spin-polarised): 26 min on 16 vCPUs (Intel Xeon)."]}}